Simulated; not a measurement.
{"formula": "Ca2IrPdSn4", "space_group": "Amm2", "property": "Mössbauer parameters", "of": {"nucleus": "193Ir"}, "method": {"name": "r²SCAN", "program": "dft", "known_error": "These runs use's own PAW data, which differ from the ground state's."}, "notes": ["Spin–orbit coupling is left out, which can move the gradients at and beside Ir and Sn. In our tests it moved some heavy elements' by next to nothing, and Bi's in Bi₂Se₃ by over half."], "values": {"sites": {"Ir": {"isomer_shift_mm_per_s": -0.45, "quadrupole_splitting_mm_per_s": -1.62, "Vzz_1e21_V_per_m2": -10.0, "asymmetry": 0.57, "Vzz_axis": "along b"}}}, "structure": {"cell": {"a": 7.554, "b": 4.374, "c": 10.986}, "sites": [["Ca", "2a", 0, 0, 0], ["Ca", "2b", 0.5, 0, 0.1355], ["Ir", "2a", 0, 0, 0.2764], ["Pd", "2b", 0.5, 0, 0.8592], ["Sn", "4c", 0.2015, 0, 0.7129], ["Sn", "4c", 0.2936, 0, 0.4248]], "relaxed_in": "r²SCAN", "starting_structure": "a calculated one from the Open Quantum Materials Database"}, "ground_state": {"method": "r²SCAN", "program": "dft", "energy_above_hull_meV_per_atom": 9, "magnetic_order": "none"}, "notes_on_the_results": {"notes": ["The parameters are for atoms at rest. Velocities are for the γ ray of 73 keV. The splitting has the sign of eQVzz, for the ground level's tabulated quadrupole moment Q of +751 mb (Stone, IAEA, INDC(NDS)-0833, 2021).", "By Löwdin's projections in the DFT code, Ir's d orbitals hold 8.25 electrons, and dxy + dx²−y² − (dxz + dyz)/2 − dz² is −0.04, with z along the axis of Vzz. These counts move charge from anions to cations, so they compare only between sites with like neighbours, and to about 0.03 electron. A positive imbalance makes Vzz more positive, but uneven p orbitals, which aren't counted, often outweigh it.", "The isomer shift is against Ir metal, from the density at the nucleus by a straight line that is fitted to the measured shifts of 7 sites. So few sites make the known error itself unsure, and five of them are complex ions, which we calculated in salts of our own choice."]}, "run_times": {"this_property": ["r²SCAN single point with electric field gradients (8 atoms, 2,240 k-points): 3.8 min on 4 vCPUs (Intel Xeon).", "r²SCAN single point with electric field gradients on a coarser k-mesh as a check (8 atoms, 960 k-points): 1.7 min on 4 vCPUs (Intel Xeon).", "r²SCAN single point (8 atoms, 540 k-points): 51 s on 4 vCPUs (AMD EPYC).", "Together these used 25 vCPU-minutes."]}}